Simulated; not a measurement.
{"formula": "RbBaDyBr6", "space_group": "P-31c", "property": "effective masses", "method": {"name": "r²SCAN+rVV10 without spin–orbit coupling or phonons, as the bare bands' conductivity masses, averaged over each edge's carriers at 300 K", "program": "Our DFT code and BoltzTraP2 26.3.1"}, "notes": ["A carrier's mass is the harmonic mean over directions.", "The distance to the next band is the least at one k-point, among the states within 0.1 eV of the edge.", "Real 4f levels, which are left out, can lie within the gap, and then take the place of a band edge.", "The remaining notes are on the crystal's structure and ground state.", "Dy is calculated as trivalent, with its 4f electrons held in the core, so their moment and levels are left out. Its PAW file is pslibrary's, regenerated with an added f projector that was set by agreement with VASP.", "The gap in r²SCAN+rVV10 is usually too narrow, but the 4f levels that are left out, above all Pr's and Tb's, can really lie inside a wide gap, and make the real one narrower still."], "caution": "Some of these results are doubtful; see the notes after them.", "values": {"electron_mass_mₑ": 3.1, "electron_masses_by_direction_mₑ": {"in the ab plane": 2.3, "along c": 13}, "electron_density_of_states_mass_mₑ": 5.9, "effective_density_of_conduction_states_at_300_K_per_cm3": 3.6e+20, "conduction_bottom_at": "M", "distance_to_the_next_conduction_band_eV": 0.0, "hole_mass_mₑ": 3.4, "hole_masses_by_direction_mₑ": {"in the ab plane": 8.3, "along c": 1.6}, "hole_density_of_states_mass_mₑ": 4.6, "effective_density_of_valence_states_at_300_K_per_cm3": 2.5e+20, "valence_top_at": "Γ", "distance_to_the_next_valence_band_eV": 0.0}, "structure": {"cell": {"a": 7.943, "c": 13.219}, "sites": [["Rb", "2b", 0, 0, 0], ["Ba", "2c", "1/3", "2/3", 0.25], ["Dy", "2d", "2/3", "1/3", 0.25], ["Br", "12i", 0.0397, 0.3869, 0.6279]], "relaxed_in": "r²SCAN+rVV10", "starting_structure": "a calculated one from the Alexandria database"}, "ground_state": {"method": "r²SCAN+rVV10", "program": "our DFT code", "energy_above_hull_meV_per_atom": 65, "magnetic_order_without_4f_moments": "none"}, "notes_on_the_results": {"on_the_method": {"known_error": "We have no test on bands as narrow as its electrons' and holes', whose masses depend strongly on the functional, and whose real carriers often hop as small polarons."}}, "run_times": {"this_property": ["Our DFT code, r²SCAN+rVV10 single point with band energies, 5 runs (18 atoms, 18 k-points): from 5 s (bands at 16 k-points) to 75 s (bands at 320 k-points) on 16 vCPUs, summing to 2.9 min.", "Our DFT code, r²SCAN+rVV10 single point with band energies (18 atoms, 18 k-points, bands at 3 k-points): 34 s on 4 vCPUs (Intel Xeon).", "BoltzTraP2, band interpolation and Boltzmann transport (18 atoms, 19 bands, 350 irreducible k-points): 10 s on 4 vCPUs (AMD EPYC).", "Together these used 49 vCPU-minutes."]}}